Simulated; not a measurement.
{"material": "amorphous Ti₅₇Nb₄₃ oxide", "family": "optical oxide films and glasses", "design": {"base": "Ti", "second": "Nb", "second_percent": 43, "third": null, "third_percent": 0, "fourth": null, "fourth_percent": 0}, "nominal_atomic_percent": {"Nb": 13.37, "O": 68.9, "Ti": 17.73}, "method": "One cell of this glass, which learned potentials quenched from the melt and DFT then relaxed. One cell's values scatter about the glass's. Springs kept the hot anions from pairing. So fast a quench leaves more disorder than a real glass has, and the composition may really crystallise or unmix. VASP then calculated the cells in r²SCAN+rVV10 at one k-point, without spin. A cell counts as relaxed if no force is over 0.15 eV/Å. A learned potential proposes how the ions follow a strain or a field, and directions in which it slides are pinned. That can leave one cell's modulus a fifth too high. The moduli are Voigt's averages, an upper bound. Neighbours are counted within 1.32 times the cation's usual distance to its three nearest anions, and their means are over the cations. The mean bond length averages each kind of bond's median. The formation energy is from the elements' crystals and molecules, whose runs had their own cutoff and k-meshes, with no correction. The electrons' responses are plain r²SCAN's. The spectrum is of independent electrons on a finer mesh, with the empty bands raised by HSE06's shift. Tauc's line is fitted where α is 30,000 to 200,000 per cm, and no gap is given where it ends well below the cells' lowest transitions. The index is at 633 nm, from ε∞ in a finite field, with that spectrum's dispersion.", "check_against_measurements": {"summary": "Against measurements on dense films and bulk glasses of oxides and oxynitrides, this method's mean error, and its root-mean-square error in a change, were: density 1% low and 5% (45 cases); Young's modulus 18% low and 21% (29 cases); index 1% high and 3% (34 cases); dielectric constant κ 3% low and 37% (76 cases); Tauc gap 13% low and 23% (31 cases, and 1 with no value). Over amorphous materials of all sorts, they were 1% high and 2% for 50 bond lengths, and 1% high and 13% for 53 coordination numbers. No formation energy or thermal conductivity was compared.", "properties": {"density": {"bar": "met", "least_change_taken_as_resolved": "12%"}, "Young's modulus": {"bar": "missed, with an error in a change of 21% (23% among films), against a bar of 11% and 64% for predicting no change", "least_change_taken_as_resolved": "26%"}, "refractive index": {"bar": "missed, with an error in a change of 4.1% among films, against a bar of 3.5% and 19% for predicting no change", "least_change_taken_as_resolved": "7%"}, "dielectric constant κ": {"bar": "missed, with an error in a change of 37% (45% among films), against a bar of 15% and 90% for predicting no change", "least_change_taken_as_resolved": "57%"}, "Tauc gap": {"bar": "missed, with an error in a change of 23%, against a bar of 9% and 39% for predicting no change", "least_change_taken_as_resolved": "26%"}, "mean bond length": {"bar": "missed, with an error in a change of 2.7% among films, against a bar of 2% and 22% for predicting no change", "least_change_taken_as_resolved": "4%"}, "mean coordination number": {"bar": "missed, with an error in a change of 13% (15% among films), against a bar of 10% and 69% for predicting no change", "least_change_taken_as_resolved": "17%"}}}, "atoms_in_the_cell": {"Nb": 14, "O": 71, "Ti": 18}, "density_g_per_cm3": 3.969, "youngs_modulus_gpa": 87.3, "mean_coordination": 5.5, "mean_bond_length_angstrom": 1.947, "formation_energy_ev_per_atom": -3.063, "bulk_modulus_gpa": 75.103, "shear_modulus_gpa": 33.416, "failures": [], "structure_from_the_learned_potential": {"cubic_cell_side_angstrom": 11.1, "positions_angstrom": {"Nb": [[3.144, 2.557, 1.115], [2.733, 10.062, 10.962], [5.021, 9.723, 3.866], [10.955, 10.611, 5.85], [6.176, 1.806, 11.073], [5.024, 4.337, 9.322], [0.18, 3.805, 2.684], [10.789, 9.602, 8.877], [4.796, 5.932, 2.198], [0.453, 3.742, 10.053], [0.258, 6.632, 4.875], [0.496, 3.293, 6.342], [8.187, 4.233, 8.615], [7.923, 3.271, 5.746]], "O": [[3.28, 10.66, 6.816], [7.831, 0.325, 2.974], [0.302, 10.694, 2.398], [4.796, 8.565, 5.237], [5.573, 0.236, 4.567], [3.882, 3.794, 8.079], [5.711, 8.129, 9.552], [3.308, 6.86, 1.194], [8.282, 4.806, 4.701], [8.743, 9.619, 1.287], [2.082, 6.73, 5.33], [6.481, 10.976, 0.314], [7.176, 2.882, 1.273], [0.07, 3.073, 4.408], [10.934, 3.165, 0.784], [4.528, 5.373, 6.16], [0.892, 9.415, 7.283], [1.834, 9.012, 1.107], [10.46, 8.006, 5.468], [7.523, 9.847, 5.473], [9.503, 1.067, 1.22], [1.354, 5.233, 2.104], [1.076, 7.807, 3.237], [4.578, 3.338, 4.305], [3.893, 10.401, 9.16], [4.519, 9.418, 0.239], [9.766, 10.817, 4.447], [4.314, 6.609, 3.759], [1.317, 10.126, 4.802], [0.094, 5.132, 6.116], [9.328, 3.62, 7.152], [0.275, 5.511, 10.09], [8.9, 5.895, 9.04], [4.862, 1.936, 6.655], [1.443, 10.216, 9.533], [4.969, 1.781, 1.742], [8.257, 7.037, 2.66], [6.009, 10.31, 7.623], [2.28, 3.337, 5.973], [6.809, 3.398, 9.723], [10.098, 10.913, 10.025], [1.842, 2.652, 2.401], [2.164, 3.387, 10.806], [9.001, 5.134, 0.798], [0.723, 3.183, 8.282], [4.142, 4.177, 1.883], [7.697, 7.888, 7.528], [6.294, 9.052, 2.679], [8.302, 1.425, 6.025], [2.826, 0.747, 0.475], [6.992, 2.489, 4.183], [5.876, 7.025, 1.035], [4.199, 5.736, 10.141], [6.487, 4.907, 2.743], [8.113, 7.515, 10.881], [3.398, 10.056, 3.013], [10.876, 7.232, 0.897], [9.502, 3.42, 9.871], [10.368, 8.015, 9.498], [4.633, 3.011, 10.707], [2.839, 8.177, 9.855], [9.589, 10.146, 7.362], [8.065, 1.532, 10.493], [10.418, 5.548, 3.46], [0.194, 1.237, 6.368], [6.81, 3.815, 7.088], [3.448, 7.865, 7.321], [5.568, 0.961, 9.378], [7.682, 9.908, 9.453], [6.493, 5.625, 8.772], [9.317, 3.44, 2.566]], "Ti": [[9.533, 10.873, 2.473], [4.111, 3.554, 6.08], [7.438, 8.107, 1.563], [8.496, 10.869, 10.866], [2.696, 9.345, 7.948], [5.756, 10.146, 9.844], [5.741, 3.115, 2.949], [8.509, 5.186, 2.906], [7.711, 9.651, 7.209], [1.572, 9.666, 3.051], [3.83, 6.965, 5.743], [8.991, 2.836, 0.656], [4.662, 0.443, 7.606], [4.241, 7.523, 10.691], [7.302, 7.241, 9.154], [9.733, 6.446, 10.852], [1.4, 7.01, 1.612], [7.448, 0.455, 4.669]]}}, "structure_relaxed_by_dft": {"cubic_cell_side_angstrom": 11.133, "positions_angstrom": {"Nb": [[3.164, 2.582, 1.113], [2.746, 10.104, 10.999], [5.045, 9.737, 3.908], [10.98, 10.64, 5.862], [6.2, 1.811, 11.121], [5.058, 4.345, 9.348], [0.188, 3.817, 2.693], [10.817, 9.651, 8.915], [4.828, 5.944, 2.201], [0.454, 3.745, 10.081], [0.26, 6.651, 4.868], [0.489, 3.303, 6.364], [8.221, 4.237, 8.646], [7.95, 3.288, 5.762]], "O": [[3.314, 10.658, 6.84], [7.851, 0.316, 2.976], [0.291, 10.683, 2.381], [4.837, 8.577, 5.288], [5.585, 0.24, 4.577], [3.905, 3.873, 8.085], [5.73, 8.148, 9.577], [3.314, 6.845, 1.171], [8.3, 4.81, 4.702], [8.766, 9.653, 1.279], [2.1, 6.708, 5.271], [6.504, 11.012, 0.331], [7.203, 2.902, 1.28], [0.049, 3.101, 4.408], [10.964, 3.193, 0.78], [4.542, 5.39, 6.129], [0.892, 9.47, 7.324], [1.871, 9.034, 1.111], [10.535, 8.051, 5.472], [7.537, 9.904, 5.513], [9.528, 1.091, 1.244], [1.367, 5.268, 2.207], [1.065, 7.837, 3.229], [4.611, 3.333, 4.327], [3.896, 10.435, 9.199], [4.538, 9.436, 0.236], [9.806, 10.847, 4.442], [4.338, 6.671, 3.738], [1.311, 10.152, 4.812], [0.099, 5.142, 6.11], [9.353, 3.629, 7.166], [0.256, 5.506, 10.126], [8.936, 5.902, 9.086], [4.845, 1.939, 6.704], [1.434, 10.244, 9.589], [4.997, 1.794, 1.749], [8.262, 7.067, 2.642], [6.017, 10.328, 7.675], [2.279, 3.341, 5.992], [6.843, 3.404, 9.758], [10.103, 10.974, 10.034], [1.83, 2.658, 2.376], [2.17, 3.397, 10.84], [9.016, 5.141, 0.79], [0.697, 3.196, 8.296], [4.144, 4.182, 1.883], [7.73, 7.933, 7.568], [6.323, 9.088, 2.708], [8.321, 1.433, 6.034], [2.871, 0.742, 0.495], [7.028, 2.495, 4.191], [5.881, 7.073, 1.053], [4.287, 5.745, 10.207], [6.496, 4.918, 2.752], [8.118, 7.523, 10.916], [3.416, 10.031, 3.052], [10.926, 7.222, 0.899], [9.531, 3.42, 9.891], [10.363, 8.07, 9.554], [4.652, 2.996, 10.719], [2.862, 8.2, 9.867], [9.619, 10.171, 7.38], [8.092, 1.542, 10.53], [10.404, 5.586, 3.461], [0.188, 1.246, 6.353], [6.828, 3.812, 7.111], [3.395, 7.867, 7.308], [5.59, 0.951, 9.428], [7.689, 9.952, 9.492], [6.532, 5.63, 8.795], [9.348, 3.471, 2.567]], "Ti": [[9.557, 10.904, 2.48], [4.115, 3.567, 6.095], [7.444, 8.153, 1.564], [8.516, 10.911, 10.911], [2.702, 9.352, 7.977], [5.773, 10.172, 9.879], [5.774, 3.114, 2.959], [8.544, 5.217, 2.909], [7.734, 9.695, 7.251], [1.575, 9.682, 3.071], [3.835, 6.981, 5.725], [9.02, 2.863, 0.657], [4.669, 0.434, 7.645], [4.256, 7.549, 10.729], [7.325, 7.256, 9.183], [9.754, 6.474, 10.889], [1.423, 7.023, 1.619], [7.461, 0.469, 4.677]]}}, "run_times": ["melt and quench on the learned potential PET-MAD-S 1.6 (with VASP's single points, to correct its pressure), 6 runs (96 to 103 atoms): 5,205 to 5,904 s each on 4 vCPUs (AMD EPYC).", "r²SCAN+rVV10 relaxation in VASP, 6 runs (96 to 103 atoms): 437 to 1,441 s each on 16 vCPUs (AMD EPYC, Intel Xeon).", "r²SCAN response to a field in VASP, 4 runs (96 to 103 atoms): 1,576 to 2,802 s each on 16 vCPUs (AMD EPYC, Intel Xeon).", "r²SCAN+rVV10 force constants in VASP, 4 runs (96 to 103 atoms): 619 to 1,651 s each on 16 vCPUs (AMD EPYC, Intel Xeon).", "r²SCAN+rVV10 elastic constants in VASP, 5 runs (103 atoms): 1,748 to 3,367 s each on 16 vCPUs (AMD EPYC).", "HSE06 levels in VASP, 4 runs (96 to 103 atoms): 172 to 397 s each on 16 vCPUs (AMD EPYC, Intel Xeon).", "r²SCAN optical spectrum in VASP, 4 runs (96 to 103 atoms): 699 to 1,243 s each on 16 vCPUs (AMD EPYC, Intel Xeon).", "r²SCAN+rVV10 elastic constants in VASP, with no result: 960 s on 16 vCPUs (AMD EPYC)."]}